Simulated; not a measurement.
{"property": "capture of carriers at a defect's level", "host": "zinc-blende InP", "formula": "InP", "space_group": "F-43m", "defect": "an interstitial In", "symbol": "In_i", "level": "(+2/+1)", "series": ["Capture at the levels of In_i in zinc-blende InP", "Capture at the (+2/+1) level of In_i in zinc-blende InP, alone and with a neighbouring defect", "Capture at the (+2/+1) level of interstitials in zinc-blende InP", "Capture at the (+2/+1) level of interstitial In, in several hosts"], "method": "Every value is calculated by DFT, and not measured, in our plane-wave PAW DFT code. Each is under its method's name: the screened hybrid HSE06; DD-r²SCAN, which is r²SCAN with a share of 1/ε∞ = 0.103 of unscreened exact exchange; the middle-range hybrid HISS; or plain r²SCAN, whose gap is too narrow. The cell has 216 sites, on r²SCAN's lattice, with one mean-value k-point and smooth cutoffs centred on 300 eV (HSE06 and HISS) and 360 eV (DD-r²SCAN and r²SCAN). Each charge's start came from a search of many sites, shapes and spins in r²SCAN and HSE06. HSE06 relaxed those starts. To find two states that a downhill path joins, one charge's structure is then given the other charge and relaxed. Each method relaxed both states at those spins, and followed each along the line through the minima, with closed shells kept unpolarised. Lower electronic states were searched for at both minima's structures, and not at the other points. The points take a looser SCF tolerance than the default, which moved a test's energy by under 0.2 meV. Where the carrier leaves its orbital on the defect, the difference of the two curves is extended as a straight line. Levels have Kumagai and Oba's correction (Phys. Rev. B 89, 195205), and count from that method's own band edges. The ions beyond the cell are added, as a second vibration that a point charge displaces, to the relaxation energies, Huang–Rhys factors, light, barriers and cross-sections. Cross-sections follow Alkauskas, Yan and Van de Walle (Phys. Rev. B 90, 075202), on each method's anharmonic curves. All take HSE06's electron–phonon coupling with the bands within 26 meV of the edge, uncorrected for the cell's charge, and a point charge's Sommerfeld factor at HSE06's harmonic mean mass. That analysis is by our own code. There is no spin–orbit coupling, dispersion term, vibrational entropy or narrowing of the gap by vibrations.", "lab_check": {"result": "This kind missed most of the marks that were set before it was compared with measurements. Only its levels passed. The figures are HSE06's, mostly for Si, Ge and GaN, and no gate oxide or silicon nitride was checked.", "levels": "Passed in HSE06 and DD-r²SCAN, and missed in the other two. 55 of 57 were found, and missed by 0.13 eV on average (10% of the gap), and by up to 0.67. DD-r²SCAN's missed by 0.13, HISS's by 0.18 and r²SCAN's by 0.28. Differences within a host missed by 0.14 eV, which is 90% of their mean size, though those over 0.2 eV had the right sign in 93% of pairs. The only three in oxides (Ga₂O₃ and ZnO) were all about 0.4 eV too shallow (34 to 71% of their depth). HSE06's gaps of GaN and AlN are 8% too narrow, and the other hybrids' 5 to 16% too wide. Oxides' gaps may be further off.", "relaxation_energies": "Missed. 20 were too large by 0.17 eV on average (53% of the measured mean), as an offset and not a factor, and the other hybrids' were larger still. In GaN about 0.07 eV of that comes from how the measured ones are defined. Changes within a host were good to 28%, and those over 0.1 eV had the right sign in 96% of pairs. Ten phonon energies were 37% too low, largely as they leave out the ions beyond the cell.", "light": "Missed. All 16 energies were too low, by 0.45 eV on average (17%; DD-r²SCAN's missed by 12% and HISS's by 11%) and by up to 1.3 in ZnO, though changes over 0.2 eV within a host all had the right sign. Ten widths in GaN were within 11% on average, but their order was unreliable.", "cross_sections": "Missed badly. 30 of 44 got a value. The 16 that release under three times their relaxation energy were off by a median factor of 10, and by up to 10⁵. The other 14 were off by a median factor of about 6,000, and by up to 10¹⁰ or more, nearly all too low, as were all 7 at attractive centres.", "barriers": "Missed. The cross-sections' own had a value for only 11, which missed by 0.02 eV on average, or as much as their size. Of the 16 classical barriers on the curves, 8 were under 0.1 eV, and the rest were 0.12 to 2.3 eV. So a high barrier or a small cross-section here doesn't show that the real capture is slow."}, "known_error": "A random sample, of 69 levels of 25 defects, was repeated in HSE06 in a cell about twice as large, at one k-point. In gaps over 2 eV the levels moved by 0.3% of the gap on average, the relaxation energies by 1.5% of their mean and the barriers by 5% of theirs. In narrower gaps those were 1.3%, 7% and 27%, the last mostly in a few cases. Cross-sections typically moved under twofold, but at worst by over 10⁵ (in Ge). By the later, fuller set of those repeats, about one in nine distances between the minima, and one in seven Huang–Rhys factors, moved by 10% or more. Searching 26 crossings in all coordinates changed their barriers by about 20% of their mean, and lowered 5 by over 0.1 eV. In a small cell, VASP's HSE06 repeated 172 sums of the two relaxation energies to 0.3% of their mean in the wider gaps, and to 0.5% in the narrower. In one more it ended in another electronic state, and was 55% higher. A barrier that rests on an extended curve is rough. Searching 47 defects again, with three times the random moves, found a state that was over 0.1 eV lower at 5 of their 154 stable charges (3%), all in oxides.", "definitions": "Q is the mass-weighted distance along the straight line from the higher charge's minimum (x = 0) to the lower's (x = 1). A charge's relaxation energy is its energy at the other's structure above its own minimum. Its phonon energy is from the cell's curvature along Q about that minimum, and its Huang–Rhys factor counts the phonons in its relaxation. A barrier on the curves is the least classical energy at which the two states meet, with the carrier at its band's edge. Tunnelling or a crossing off the line can make a real activation energy far lower, and a repulsive centre's field adds to it. Marcus's is (released − λ)²/4λ, for the mean relaxation energy λ, where the two are within twofold. A capture is inverted if it releases more than the final charge's relaxation energy. Light's energies are vertical ones, between the level and that band's edge. They're given where they lie in the gap and both charges keep the carrier on the defect, and don't show that it glows. A width is at half height, for a Gaussian. It takes one vibration along the line for all those in the cell, and so is narrower than they would give wherever soft and stiff ones both take part. A cross-section is for direct capture by many phonons alone, into one final structure, and is the coefficient over √(3kT/m), with the density-of-states mass. It leaves out capture through excited or hydrogen-like states, other vibrations, Auger capture and light, so a real one can be far larger. The carrier is taken to be in its band, though many oxides trap holes by themselves. A host's atom between the sites, with an empty site beside it, has sometimes just swung aside by about 1 Å, with its bonds whole. A small v is a vacancy.", "notes_with_values_in_HSE06_unless_they_name_another_method": ["Some of these results are doubtful; see the notes after them."], "band_gap_eV": {"HSE06": 1.35, "DD-r²SCAN": 1.48, "HISS": 1.73, "r²SCAN": 1.03}, "level_above_valence_band_eV": {"HSE06": 0.84, "DD-r²SCAN": 0.89, "HISS": 1.06, "r²SCAN": 0.61}, "distance_between_the_minima_u½Å": {"HSE06": 1.65, "DD-r²SCAN": 1.65, "HISS": 1.64, "r²SCAN": 1.62}, "longest_move_of_an_atom_Å": {"HSE06": 0.08, "DD-r²SCAN": 0.08, "HISS": 0.08, "r²SCAN": 0.07}, "part_of_each_relaxation_energy_from_ions_beyond_the_cell_eV": 0.03, "states": [{"charge": 2, "net_spin_μB": 1, "structure_in_HSE06": "One In lies between the sites, with 4 P at 2.62 Å and 6 In at 3.14 Å.", "relaxation_energy_eV": {"HSE06": 0.21, "DD-r²SCAN": 0.2, "HISS": 0.23, "r²SCAN": 0.18}, "phonon_energy_meV": {"HSE06": 23, "DD-r²SCAN": 23, "HISS": 25, "r²SCAN": 22}, "Huang_Rhys_factor": {"HSE06": 8.4, "DD-r²SCAN": 8.2, "HISS": 8.8, "r²SCAN": 7.6}}, {"charge": 1, "net_spin_μB": 0, "structure_in_HSE06": "One In lies between the sites, with 4 P at 2.70 Å and 6 In at 3.10 Å.", "relaxation_energy_eV": {"HSE06": 0.18, "DD-r²SCAN": 0.17, "HISS": 0.2, "r²SCAN": 0.15}, "phonon_energy_meV": {"HSE06": 23, "DD-r²SCAN": 22, "HISS": 24, "r²SCAN": 21}, "Huang_Rhys_factor": {"HSE06": 7.5, "DD-r²SCAN": 7.2, "HISS": 7.7, "r²SCAN": 6.7}}], "electron_capture": {"reaction": "In_i(+2) + e⁻ → In_i(+1)", "centre": "attractive", "energy_released_eV": {"HSE06": 0.51, "DD-r²SCAN": 0.59, "HISS": 0.67, "r²SCAN": 0.42}, "barrier_on_the_curves_eV": {"HSE06": 0.22, "DD-r²SCAN": 0.42, "HISS": 0.48, "r²SCAN": 0.18}, "Marcus's_barrier_eV": {"HSE06": 0.13, "DD-r²SCAN": 0.22, "HISS": 0.25, "r²SCAN": 0.1}, "emitted_light_eV": {"HSE06": 0.33, "DD-r²SCAN": 0.42, "HISS": 0.47, "r²SCAN": 0.27}, "its_width_at_0_K_eV": {"HSE06": 0.15, "DD-r²SCAN": 0.14, "HISS": 0.16, "r²SCAN": 0.14}, "absorbed_light_that_frees_the_carrier_eV": {"HSE06": 0.71, "DD-r²SCAN": 0.79, "HISS": 0.9, "r²SCAN": 0.6}, "doubts_on_the_cross_section": "An attractive centre often captures much faster through its hydrogen-like states.", "direct_multiphonon_cross_section_at_300_K_cm²": {"HSE06": 4.6e-16, "DD-r²SCAN": 1.1e-17, "HISS": 3.2e-18, "r²SCAN": 1.4e-15}, "its_range_among_the_hybrids_in_decades": 2.2, "in_HSE06": {"coupling_eV_per_u½Å": 0.023, "coupling_taken_at": "In_i(+1)", "Sommerfeld_factor_at_300_K": 7.3, "coefficient_at_300_K_cm³_per_s": 1.9e-08, "cross_section_cm²": {"150 K": 1.4e-16, "450 K": 1.1e-15}, "its_activation_energy_near_300_K_eV": 0.06}}, "hole_capture": {"reaction": "In_i(+1) + h⁺ → In_i(+2)", "centre": "repulsive", "energy_released_eV": {"HSE06": 0.84, "DD-r²SCAN": 0.89, "HISS": 1.06, "r²SCAN": 0.61}, "barrier_on_the_curves_eV": {"HSE06": 0.46, "DD-r²SCAN": 0.54, "HISS": 0.72, "r²SCAN": 0.22}, "Marcus's_barrier_eV": {"HSE06": 0.54, "DD-r²SCAN": 0.68, "HISS": 0.84, "r²SCAN": 0.29}, "emitted_light_eV": {"HSE06": 0.64, "DD-r²SCAN": 0.69, "HISS": 0.83, "r²SCAN": 0.43}, "its_width_at_0_K_eV": {"HSE06": 0.18, "DD-r²SCAN": 0.17, "HISS": 0.19, "r²SCAN": 0.16}, "absorbed_light_that_frees_the_carrier_eV": {"HSE06": 1.02, "DD-r²SCAN": 1.06, "HISS": 1.26, "r²SCAN": 0.76}, "doubts_on_the_cross_section": "In HSE06 the capture releases over three times its relaxation energy, where one vibration gives far too little, and other routes usually take over. The coupling along the line is very weak, as it is where symmetry forbids it, so other vibrations, or a band just past the edge, may carry the capture.", "direct_multiphonon_cross_section_at_300_K_cm²": {"HSE06": 4.4e-24, "DD-r²SCAN": "under 1e-24", "HISS": "under 1e-24", "r²SCAN": 1.3e-21}, "in_HSE06": {"coupling_eV_per_u½Å": 0.0004, "coupling_taken_at": "In_i(+2)", "Sommerfeld_factor_at_300_K": 0.081, "coefficient_at_300_K_cm³_per_s": 6.2e-17, "cross_section_cm²": {"150 K": "under 1e-24", "450 K": 9.8e-23}, "its_activation_energy_near_300_K_eV": 0.2}}, "agreement_between_methods": {"the_level_lies": {"in the gap's upper half": "HSE06, DD-r²SCAN, HISS and r²SCAN"}, "the_lower_barrier_on_the_curves_is": {"the electron's": "HSE06, DD-r²SCAN and HISS", "neither, within 0.05 eV or both too high": "r²SCAN"}, "the_electron's_capture_is": {"inverted": "HSE06, DD-r²SCAN, HISS and r²SCAN"}, "the_hole's_capture_is": {"inverted": "HSE06, DD-r²SCAN, HISS and r²SCAN"}, "range_of_λ_among_the_hybrids_as_percent_of_its_mean": 14}, "atoms_in_HSE06": {"orbital_that_takes_the_carrier": "By Löwdin's projections at x = 0.5 and one k-point, which can make like atoms differ, it has 30% on In1 (mostly s), 6% on In11 (mostly p), 6% on In9 (mostly p), 6% on In10 (mostly p) and 5% on In8 (mostly p), and 10% on the half of the atoms that is furthest from the defect.", "bonds_and_near_distances_that_change_most_Å_from_+2_to_+1": ["P4–In1 2.621 → 2.699", "P1–In1 2.619 → 2.696", "P3–In1 2.619 → 2.696", "P2–In1 2.619 → 2.695", "In9–P1 2.643 → 2.571", "In11–P3 2.643 → 2.571"], "columns": "atom | place at x = 0, in Å from the defect's middle | move to x = 1, in Å | moments at x = 0 and 1, in μB | Bader charges likewise", "nearest_atoms": ["In1 | 0.00 0.00 0.00 | 0.00 0.00 0.00 | 0.21 0.00 | 0.74 0.46", "P1 | -1.51 1.51 1.51 | -0.04 0.04 0.05 | 0.05 0.00 | -1.03 -0.99", "P2 | -1.51 -1.51 -1.51 | -0.04 -0.05 -0.04 | 0.05 0.00 | -1.03 -0.99", "P3 | 1.51 1.51 -1.51 | 0.05 0.04 -0.04 | 0.05 0.00 | -1.03 -0.99", "P4 | 1.51 -1.51 1.51 | 0.04 -0.04 0.04 | 0.05 0.00 | -1.03 -1.00", "In2 | -3.14 0.00 0.00 | 0.04 0.00 0.00 | 0.01 0.00 | 0.96 0.96", "In3 | 0.00 0.00 -3.14 | 0.00 0.00 0.04 | 0.01 0.00 | 0.96 0.96", "In4 | 0.00 3.14 0.00 | 0.00 -0.04 0.00 | 0.01 0.00 | 0.96 0.96", "In5 | 0.00 0.00 3.14 | 0.00 0.00 -0.04 | 0.01 0.00 | 0.96 0.96", "In6 | 3.15 0.00 0.00 | -0.04 0.00 0.00 | 0.01 0.00 | 0.96 0.96", "In7 | 0.00 -3.15 0.00 | 0.00 0.04 0.00 | 0.01 0.00 | 0.96 0.96", "In8 | 3.04 -3.04 3.04 | 0.00 0.00 0.00 | 0.05 0.00 | 0.97 0.95", "In9 | -3.04 3.04 3.04 | 0.00 0.00 0.01 | 0.06 0.00 | 0.97 0.94", "In10 | -3.04 -3.04 -3.04 | 0.00 -0.01 0.00 | 0.06 0.00 | 0.97 0.94", "In11 | 3.04 3.04 -3.04 | 0.01 0.00 0.00 | 0.06 0.00 | 0.97 0.94"]}, "curves_in_HSE06": {"columns": "x | Q in u½Å | the cell's energy in eV above its own minimum, of In_i(+2) | of In_i(+1). Brackets mark a point that the curve leaves out, as one charge's electrons are changing their state there or before it, and a dash one that wasn't obtained.", "points": ["-3.76 | -6.21 | 2.632 | (3.371)", "-2.83 | -4.67 | 1.422 | 2.087", "-1.87 | -3.09 | 0.605 | 1.159", "-0.89 | -1.47 | 0.137 | 0.519", "0.00 | 0.00 | 0.000 | 0.153", "0.25 | 0.41 | 0.011 | 0.087", "0.50 | 0.83 | 0.044 | 0.040", "0.75 | 1.24 | 0.099 | 0.010", "1.00 | 1.65 | 0.178 | 0.000", "1.93 | 3.19 | 0.683 | 0.155", "2.82 | 4.65 | 1.485 | 0.622", "3.67 | 6.06 | (2.558) | 1.418", "4.54 | 7.49 | – | 2.617"]}, "host_crystal": {"primitive_cell_Å": ["2.9534 -2.9534 0.0000", "-2.9534 0.0000 -2.9533", "2.9534 2.9534 0.0000"], "supercell_matrix": [[-3, -6, -3], [-3, 0, 3], [-3, 0, -3]], "nearest_image_Å": 17.7, "means_over_directions_in_r²SCAN": {"optical_permittivity": 9.74, "static_permittivity": 12.7, "mean_longitudinal_optical_phonon_meV": 42}, "masses_of_one_band_and_valley_in_HSE06": {"electron": {"density_of_states": 0.081, "harmonic_mean": 0.081}, "hole": {"density_of_states": 0.68, "harmonic_mean": 0.17}}}, "notes_on_the_results": {"notes_with_values_in_HSE06_unless_they_name_another_method": ["In this host bonds that should be equal can come out slightly unequal. "]}, "run_times": ["HSE06 relaxation and search for lower electronic states in our DFT code, 3 runs (217 atoms): 25 to 31 s each on one H100.", "HSE06 in our DFT code: both charges' relaxations, the points of both curves, and the searches for lower electronic states (217 atoms): 257 s on one H100.", "HSE06 relaxation of the perfect supercell, and band edges in the primitive cell, in our DFT code (216 atoms): 16 s on one H200.", "HSE06 electron–phonon couplings with the band edges in our DFT code (217 atoms): 208 s on one H100.", "DD-r²SCAN in our DFT code: both charges' relaxations, the points of both curves, and the searches for lower electronic states (217 atoms): 357 s on one H100.", "DD-r²SCAN relaxation of the perfect supercell, and band edges in the primitive cell, in our DFT code (216 atoms): 21 s on one H200.", "HISS in our DFT code: both charges' relaxations, the points of both curves, and the searches for lower electronic states (217 atoms): 278 s on one H100.", "HISS relaxation of the perfect supercell, and band edges in the primitive cell, in our DFT code (216 atoms): 27 s on one H200.", "r²SCAN in our DFT code: both charges' relaxations, the points of both curves, and the searches for lower electronic states (217 atoms): 1,927 s on 32 vCPUs (AMD EPYC 9755).", "r²SCAN relaxation of the perfect supercell, and band edges in the primitive cell, in our DFT code (216 atoms): 27 s on 32 vCPUs (AMD EPYC)."]}